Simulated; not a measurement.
{"formula": "PbPa2Se6", "space_group": "P-31m", "property": "electric field gradients and quadrupole couplings", "method": {"name": "r²SCAN+rVV10", "program": "dft", "known_error": "In our tests on 74 crystals, 83 quadrupole couplings of various elements lay typically 10% from the measured ones, and within 25% four times in five, though small ones can be far off."}, "notes": ["The gradients are for atoms at rest. Vzz is the tensor's principal value of largest size. The gradients are calculated with harder PAW data than usual, which can change the gradients at elements other than Pa by about a tenth.", "Spin–orbit coupling is left out, which can move the gradients at and beside Pb and Pa. In our tests it moved some heavy elements' by next to nothing, and Bi's in Bi₂Se₃ by over half.", "The remaining notes are on the crystal's structure and ground state.", "Few compounds of Pa have been made, so a missing competing phase is likelier than usual.", "Without spin–orbit coupling, the gap in r²SCAN+rVV10 of a compound of Pb, Bi or Po can be far wider than the real one, as it is in PbTe and Bi₂Te₃.", "With spin–orbit coupling a gap in r²SCAN+rVV10 is usually too narrow, so it needn't be nearer the real one than the gap without."], "values": {"sites": {"Pb": {"Vzz_1e21_V_per_m2": -0.81, "asymmetry": 0.0}, "Pa": {"Vzz_1e21_V_per_m2": 7.22, "asymmetry": 0.0, "Vzz_axis": "along c"}, "Se": {"Vzz_1e21_V_per_m2": 6.43, "asymmetry": 0.48}}}, "structure": {"cell": {"a": 7.194, "c": 6.253}, "sites": [["Pb", "1a", 0, 0, 0], ["Pa", "2d", "1/3", "2/3", 0.5], ["Se", "6k", 0.3622, 0, 0.2548]], "relaxed_in": "r²SCAN+rVV10", "starting_structure": "a calculated one from the Alexandria database"}, "ground_state": {"method": "r²SCAN+rVV10", "program": "dft", "energy_above_hull_meV_per_atom": 43, "magnetic_order": "none"}, "run_times": {"this_property": ["r²SCAN+rVV10 single point with electric field gradients (9 atoms, 150 k-points, 800 eV cutoff): 3.5 min on 4 vCPUs (Intel Xeon)."]}}